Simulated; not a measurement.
{"formula": "SrRhPd2B", "space_group": "P4/mmm", "property": "plasma frequency and Fermi velocity", "method": {"name": "r²SCAN", "program": "The DFT code and BoltzTraP2 26.3.1", "known_error": "In our tests on 28 metals, its plasma frequencies missed the measured ones by 13% in the median and were mostly too high, most of all in the magnets Fe and FeSn, at 1.7 and 2.6 times the measured."}, "notes": ["BoltzTraP2 interpolated the bands from 245 irreducible k-points. The sums over the Fermi surface are at 300 K, without spin–orbit coupling. The plasma frequency is Drude's, unscreened. All electrons are taken to have one mean free path λ, which isn't calculated. Correlations that make electrons heavier are left out."], "values": {"plasma_frequency_eV": 3.09, "rms_fermi_velocity_1e5_m_per_s": 5.17, "resistivity_times_mean_free_path_1e-16_ohm_m2": 32.5, "lowest_plasma_frequency_eV": 2.85, "highest_plasma_frequency_eV": 3.5, "resistivity_times_mean_free_path_along_best_axis_1e-16_ohm_m2": 25.0, "resistivity_times_mean_free_path_along_worst_axis_1e-16_ohm_m2": 38.2}, "structure": {"cell": {"a": 4.359, "c": 4.202}, "sites": [["Sr", "1a", 0, 0, 0], ["Rh", "1c", 0.5, 0.5, 0], ["Pd", "2e", 0, 0.5, 0.5], ["B", "1d", 0.5, 0.5, 0.5]], "relaxed_in": "r²SCAN", "starting_structure": "a calculated one from the Alexandria database"}, "ground_state": {"method": "r²SCAN", "program": "dft", "energy_above_hull_meV_per_atom": 93, "magnetic_order": "none"}, "notes_on_the_results": {"notes": ["The plasma frequency is 2.85 eV in the ab plane and 3.50 along c, with a root mean square of 3.09. On their own k-mesh, these sums have 0.22 states per eV and atom at the Fermi level.", "The resistivity times λ is 38.2 × 10⁻¹⁶ Ω m² in the ab plane and 25.0 along c, with a harmonic mean of 32.5."]}, "run_times": {"this_property": ["r²SCAN single point with band energies, 3 runs (5 atoms, 588 k-points): from 12 s (bands at 245 k-points) to 15 s (bands at 320 k-points) on 4 vCPUs (Intel Xeon), summing to 40 s.", "BoltzTraP2, band interpolation and Boltzmann transport, 2 runs (5 atoms, 3 bands): 6 s (100 irreducible k-points) and 6 s (245 irreducible k-points) on 4 vCPUs (AMD EPYC).", "Together these used 3.5 vCPU-minutes."]}}